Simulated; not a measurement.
{"formula": "CsTl2NbO4", "space_group": "Pmn2_1", "property": "Bader charges", "method": {"name": "r²SCAN+rVV10, with Bader's analysis of the density", "program": "our DFT code", "known_error": "In our tests on over 100 crystals, our DFT code's and VASP's mean charges of an element differed by 0.01 e in the median, and by about 0.3 e at most, in perchlorates, where our DFT code's match a calculation with all the electrons."}, "notes": ["A Bader charge is not an oxidation state: in a salt it's usually smaller, and in an alloy it also counts how the atoms share the space.", "Our own script averages the atoms' charges, and gives any maximum of the density on a bond between two like atoms of a non-metal or metalloid to those atoms.", "The values leave out spin–orbit coupling.", "The remaining notes are on the crystal's structure and ground state.", "The gap in r²SCAN+rVV10 is typically 20 to 30% too narrow, by our tests."], "values": {"mean_charges_e": {"Cs": 0.85, "Tl": 0.7, "Nb": 2.62, "O": -1.22}, "mean_basin_volumes_Å3": {"Cs": 37.3, "Tl": 31.0, "Nb": 11.9, "O": 18.6}}, "structure": {"cell": {"a": 8.175, "b": 7.998, "c": 5.716}, "sites": [["Cs", "2a", 0, 0.1031, 0], ["Tl", "4b", 0.2181, 0.3334, 0.4877], ["Nb", "2a", 0, 0.7438, 0.4563], ["O", "2a", 0, 0.719, 0.1297], ["O", "2a", 0, 0.9653, 0.5177], ["O", "4b", 0.1924, 0.6457, 0.5701]], "relaxed_in": "r²SCAN+rVV10", "starting_structure": "a calculated one from the Alexandria database"}, "ground_state": {"method": "r²SCAN+rVV10", "program": "our DFT code", "energy_above_hull_meV_per_atom": 70, "magnetic_order": "none"}, "run_times": {"this_property": ["Our DFT code, r²SCAN+rVV10 single point with Bader charges (16 atoms, 120 k-points): 25 s on 16 vCPUs (Intel Xeon)."]}}